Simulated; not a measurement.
{"step": "SiClCH3* → SiCH3* + Cl*", "face": "ZrSi₂(021)", "about": "Part of a network of reactions for the thermal atomic layer deposition of ZrSi2 on itself. The slab was cut from the crystal at rev-vdW-DF2's lattice (a = 3.698, b = 14.789, c = 3.674 Å), and is 8.9 Å thick, with its lowest 56% of atoms held and Si outermost. In rev-vdW-DF2 it had the lowest surface energy, by only 2.8%, of 36 endings of 9 low-index faces that aren't polar, each in its smallest cell, at chemical potentials midway between those of the film's equilibria with its two neighbouring solids. In rev-vdW-DF2's tests of this slab with Cl, CO and an adatom, a finer k-mesh than the energies' moved an energy of adsorption by up to 0.02 eV (1.3%), a wider cell (where the site was the same) by 0.03 eV (2.3%), and more held layers by 0.10 eV (7.1%), where the percentages are of those energies' mean size. By rev-vdW-DF2's static energies this ending would take up more Si even at the film's Si-poor limit, so a lone fragment here binds to a face that would probably be partly covered.", "method": "Plane-wave PAW DFT in our DFT code. rev-vdW-DF2 made the structures and vibrations, from starts that learned potentials proposed, and r²SCAN+rVV10, optB88-vdW and RPBE are single points on those structures. optB88-vdW is close kin to rev-vdW-DF2, so their agreement shows little, and RPBE has no dispersion, so it binds large fragments too weakly. A star marks what is adsorbed. Each fragment is alone in its cell on a clean face, where a film that grows is crowded and rough. Energies are electronic, with no zero-point energy unless they say so. The slab is Zr18Si36, with its lowest 30 atoms held, in a cell of 0.92 nm² by 25 Å, with a dipole correction. Its k-mesh is 2×2 shifted for structures and 3×3 for energies, which are extrapolated from a Gaussian smearing of 0.2 eV. Each energy had a search for lower electronic states. rev-vdW-DF2's also tested for a magnet, and the other methods have spin only where it found one. Wavenumbers are with the slab held still, so by the reduced mass the stretch of a bond to one of its atoms is too low, by up to about half where that atom is much the lighter. Reactants and products are each at their lowest found, and apart, from runs that aren't among those timed here. Atoms count as bonded within 1.22 times the sum of their covalent radii plus 0.1 Å, and hollows of different stacking aren't told apart.", "search": "The learned potential PET-MAD began 18 scans and 40 guesses with the bonds half made, and refined the lowest, which it also tried at 24 other places. Another learned potential climbed from 32 copies of the lowest tops. DFT tried 3 of the lowest paths, and a lower one may exist. Moves between sites and conformers are taken to be faster than the step. One calculator jumped between all these structures, which is the likely cause of any warning on its trajectory's energy.", "known_errors": ["Against 15 barriers of small molecules on Ru, Rh, Ir and NiAl, derived from measurements (three are those of functionals that match molecular beams, one of them RPBE), the mean absolute error was 0.41 eV (46% of the mean size) in rev-vdW-DF2, 0.50 (55%) in r²SCAN+rVV10, 0.35 (39%) in optB88-vdW and 0.16 (18%) in RPBE. On average rev-vdW-DF2 put the 7 from the gas 0.56 eV (77%) too low, the 5 splittings on the surface 0.29 eV (31%) too low and the 3 recombinations 0.28 eV (22%) too high. In rev-vdW-DF2, 29 differences between them of over 0.2 eV (0.87 on average) were 58% off, and 86% had the right sign. So rev-vdW-DF2 missed our pass mark (0.2 eV and 25%, with differences under 50% off and 85% right in sign). RPBE met it. Trends between faces are barely tested. No measured case had a halogen, a precursor or a large ligand, or was on Mo or a silicide.", "A random 162 steps were searched again on PET-MAD alone, about three times as hard and from another seed. In rev-vdW-DF2 its top was over 0.1 eV lower (about 14% of a typical barrier) in 24, and that much higher in 11. Only 10 of the lower ones were converged saddles that lead to the products, and those were at most 0.5 eV lower.", "As a test of the program alone, VASP made r²SCAN+rVV10 single points on the same structures for 1099 steps of smaller fragments without spin. Its barriers differed from our DFT code's by a mean 0.004 eV (0.6% of their mean size), and by at most 0.03."], "outcome": "The top is a saddle that was converged on DFT's forces, with a negative curvature along its mode. DFT relaxations from its two sides gave the structures before and after it. Those could stop at 0.05 eV/Å, so either may be a shelf and no true minimum.", "top_above_the_reactants_eV": {"rev-vdW-DF2": 0.31, "r²SCAN+rVV10": 0.43, "optB88-vdW": 0.35, "RPBE": 0.49, "range": "0.18 eV, 46% of their mean size (0.12 eV without RPBE)"}, "reaction_energy_eV": {"rev-vdW-DF2": -0.75, "r²SCAN+rVV10": -0.78, "optB88-vdW": -0.65, "RPBE": -0.66, "range": "0.13 eV, 18% of their mean size (0.13 eV without RPBE)", "signs": "agree"}, "rates": {"about": "By transition-state theory, at kT/h over the highest in free energy of the top and the two sides, with no tunnelling, diffusion or count of equivalent paths. Where two fragments meet, a constant is per site, and is to be multiplied by both coverages. The adsorbate's atoms vibrate harmonically on a rigid slab, with imaginary modes and those under 50 cm⁻¹ raised to that, which understates the entropy of what is loosely bound.", "°C": [200, 300, 400], "forward": {"rev-vdW-DF2_zero_point_change_to_the_top_eV": -0.02, "rev-vdW-DF2_prefactor_over_the_top_at_300_°C_per_s": "4.5e+12", "log10_rate_constant_per_s": {"rev-vdW-DF2": [9.5, 10.1, 10.5], "r²SCAN+rVV10": [8.2, 9.0, 9.6], "optB88-vdW": [9.1, 9.8, 10.2], "RPBE": [7.6, 8.5, 9.1], "range": [1.9, 1.6, 1.4], "range_without_RPBE": [1.3, 1.1, 0.9]}}, "backward": {"rev-vdW-DF2_zero_point_change_to_the_top_eV": -0.01, "rev-vdW-DF2_prefactor_over_the_top_at_300_°C_per_s": "4.8e+12", "log10_rate_constant_per_s": {"rev-vdW-DF2": [1.4, 3.4, 4.8], "r²SCAN+rVV10": [-0.2, 2.1, 3.7], "optB88-vdW": [2.1, 4.0, 5.3], "RPBE": [0.4, 2.6, 4.1], "range": [2.3, 1.9, 1.6], "range_without_RPBE": [2.3, 1.9, 1.6]}}}, "in_rev-vdW-DF2": {"apart": {"SiClCH3*": "Si to 2 Si and 1 Zr", "SiCH3*": "Si to 3 Si and 2 Zr", "Cl*": "Cl to 1 Si and 1 Zr"}, "along_the_path": {"before": {"eV_against_the_top_on_the_structures_mesh": -0.2, "parting_Si5–Cl6_Å": 2.19, "bonded": "Si to 2 Si and 2 Zr; Cl to 1 Zr"}, "top": {"eV_against_the_top_on_the_structures_mesh": 0.0, "parting_Si5–Cl6_Å": 2.66, "bonded": "Si to 2 Si and 2 Zr; Cl to 1 Si and 1 Zr"}, "after": {"eV_against_the_top_on_the_structures_mesh": -0.94, "parting_Si5–Cl6_Å": 4.52, "bonded": "Si to 2 Si and 2 Zr; Cl to 1 Si and 1 Zr"}}, "at_the_top": {"bonds_to_the_slab_Å": {"Si5–Si(s)": [2.3, 2.35], "Si5–Zr(s)": [2.83, 3.14], "Cl6–Si(s)": [2.65], "Cl6–Zr(s)": [2.77]}, "own_bonds_Å": {"C1–H2": 1.1, "C1–H3": 1.1, "C1–H4": 1.1, "C1–Si5": 1.88, "Si5–Cl6": 2.66}, "bader_charge_e": -0.55, "bader_charges_e": {"C1": -0.7, "H2": 0.03, "H3": 0.04, "H4": 0.04, "Si5": 0.67, "Cl6": -0.63}, "work_function_eV": {"clean": 4.95, "with_it": 4.54}, "d_band_centre_of_the_bonded_atoms_when_clean_eV": 1.29, "largest_move_of_a_slab_atom_Å": 0.13, "wavenumbers_cm-1": "132i 78 92 104 107 133 183 231 305 680 751 757 1212 1391 1393 2947 3034 3047", "structure_Å": "C1 0.00 0.00 2.84; H2 -0.32 -1.03 3.04; H3 -0.78 0.70 3.16; H4 0.92 0.21 3.39; Si5 0.28 0.18 0.98; Cl6 1.28 2.61 1.38; Zr(s) -0.30 -1.35 -1.33; Zr(s) 1.81 1.81 -1.21; Si(s) -1.04 1.35 -0.48; Si(s) 2.23 -0.79 0.11; Si(s) 1.19 4.56 -0.41"}}, "run_times": ["a search for a fragment's poses with the learned potential PET-MAD (60 atoms): 276 s on 16 vCPUs (AMD EPYC).", "a search for a step's saddles with the learned potential PET-MAD (60 atoms): 376 s on 16 vCPUs (AMD EPYC).", "rev-vdW-DF2 search for a saddle and its ends in our DFT code, with the learned potential PET-MAD choosing the steps (60 atoms): 406 s on 16 vCPUs (AMD EPYC).", "rev-vdW-DF2 relaxation of a slab in our DFT code (54 atoms): 18 s on 16 vCPUs (AMD EPYC).", "rev-vdW-DF2 single point on a slab in our DFT code, with a search for lower electronic states, 3 runs (54 to 60 atoms): 11 to 107 s each on 16 vCPUs (AMD EPYC).", "r²SCAN+rVV10 single point on a slab in our DFT code, with a search for lower electronic states, 2 runs (54 to 60 atoms): 105 to 143 s each on 16 vCPUs (Intel Xeon).", "optB88-vdW single point on a slab in our DFT code, with a search for lower electronic states, 2 runs (54 to 60 atoms): 33 to 50 s each on 16 vCPUs (AMD EPYC, Intel Xeon).", "RPBE single point on a slab in our DFT code, with a search for lower electronic states, 2 runs (54 to 60 atoms): 16 to 26 s each on 16 vCPUs (AMD EPYC).", "searches for saddles and their ends with a learned potential, and not DFT (60 atoms): 21 s on one shared H100.", "rev-vdW-DF2 force constants of an adsorbate by finite differences in our DFT code (60 atoms): 280 s on 16 vCPUs (AMD EPYC)."]}